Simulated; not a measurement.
{"formula": "Cu3NbSe2S2", "space_group": "Cmm2", "property": "point defect", "of": {"defect": "N on S's site"}, "method": {"name": "HSE06 supercell at one k-point, with the atoms held where r²SCAN left them after a search in PBEsol, and corrected for its size", "program": "VASP 6.6.1, with our DFT code for the band gap and the permittivities, and pydefect 0.10.1 for the correction"}, "notes": ["Charges from +1 to −1 were calculated, in a supercell of 48 atoms whose images lie 9.8 Å apart. There, at one mean-value k-point, away from Γ, VASP relaxed nine defect structures with PBEsol, and then, with r²SCAN, the best at each charge that the defect held. A relaxation stops, often at its first step in the second functional, once it is predicted to gain under 4 meV more in the first or 8 meV in the second, and that gain is counted. One that runs out of steps may have up to 50 meV left. The size correction (after Kumagai and Oba) uses a static permittivity of 6.8 to 6.9 by axis.", "Only the nearest neighbours are listed, so longer bonds may be left out.", "The remaining notes are on the crystal's structure and ground state.", "r²SCAN puts Cu's and Ag's filled d levels too high, so such a compound's gap is typically 0.6 to 1.1 eV too narrow, and can close."], "caution": "Some of these results are doubtful; see the notes after them.", "structure": {"cell": {"a": 7.763, "b": 8.004, "c": 5.568}, "sites": [["Cu", "2a", 0, 0, 0], ["Cu", "4c", 0.25, 0.25, 0.4815], ["Nb", "2a", 0, 0, 0.4952], ["Se", "4d", 0.2585, 0, 0.7445], ["S", "4e", 0, 0.2344, 0.2519]], "relaxed_in": "r²SCAN", "starting_structure": "a calculated one from the Materials Project"}, "values": {"host_band_gap_eV": 2.32, "stable_charges": [0, -1], "transition_levels": [{"charges": "0/-1", "above_valence_band_eV": 0.58, "below_conduction_band_eV": 1.74}]}, "ground_state": {"method": "r²SCAN", "program": "our DFT code", "energy_above_hull_meV_per_atom": 0, "magnetic_order": "none"}, "notes_on_the_results": {"notes": ["VASP then ran HSE06 on three of the defect's structures and on the perfect cell, with the atoms held. Those are the states that were stable in r²SCAN or might become so, and the hybrid hasn't tested any other charge. The valence-band top is the perfect cell's highest level, moved by r²SCAN's step from its k-point to the true top, and the gap of 2.3 eV is HSE06's by our DFT code.", "As the Fermi level rises through the gap, the defect's charge goes from 0 to −1. (0/−1) lies 0.58 eV above the valence-band top and 1.74 eV below the conduction-band bottom. No positive state was found to be stable in the gap (though the crossing (+1/0) lies only 0.03 eV inside the valence band).", "Counting from the valence-band top, the study from r²SCAN's energies, in the same gap, has (0/−1) at 0.88 eV. Not all of that study's levels are settled.", "At a charge of −1, it has 1 Nb at 1.88 Å and 3 Cu at 2.03 to 2.05 Å, where S had 1 Nb at 2.31 Å and 3 Cu at 2.33 Å, and lies 0.4 Å off the site. At a charge of 0, with one unpaired electron and 57% of the atoms' spin on two Cu, one N, one Se and one S, it has 1 Nb at 1.89 Å and 3 Cu at 2.01 to 2.04 Å, where S had 1 Nb at 2.31 Å and 3 Cu at 2.33 Å, and lies 0.5 Å off the site.", "At a charge of −1, HSE06 leaves a force of 0.9 eV/Å, net of any in the perfect cell, on an atom, so that state might gain up to some tenths of an eV by relaxing."], "on_the_method": {"known_error": "Only two deep acceptors' levels were checked, which were 0.06 and 0.13 eV deeper than measured."}}, "run_times": {"this_property": ["Our DFT code, r²SCAN single point (8 atoms, 48 k-points): 9 s on 4 vCPUs (AMD EPYC).", "Our DFT code, HSE06 single point with band energies (8 atoms, 54 k-points, bands at 7 k-points): 76 s on 16 vCPUs (AMD EPYC).", "Our DFT code, r²SCAN single point with band energies (8 atoms, 108 k-points, bands at 4 k-points): 10 s on 4 vCPUs (AMD EPYC).", "Our DFT code, r²SCAN DFPT Γ-point phonons, permittivity and Born charges with their ground state (8 atoms, 96 k-points, further k-points of its own for the field's response): 42 s on 16 vCPUs (AMD EPYC).", "pydefect, finite-size charge corrections, 12 runs: 2 to 4 s each on 4 vCPUs, summing to 30 s.", "Its runs, timed or not, include those on the perfect crystal, and the semilocal search for the defect's structures."]}}